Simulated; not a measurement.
{"formula": "CaO3", "space_group": "Aea2", "property": "Raman spectrum", "method": {"name": "harmonic modes at Γ, from force constants, Born charges and Raman tensors by perturbation theory in r²SCAN, with Placzek's formula for a powder's areas at 532 nm and 300 K, off resonance", "program": "The DFT code, with our own scripts for the modes, their symmetries and their areas", "known_error": "In our tests on 40 insulators, half of 110 measured Raman lines were met within 1.4%, and nine in ten within 7%; the line of largest area was the one that is measured strongest in 8 of 10 crystals (whose spectra we took from memory), and no efficiency was set against a measured one."}, "notes": ["Strongest means of largest area. Widths aren't calculated, and a narrow line may stand taller.", "Only a few kinds of bond are examined in naming a mode's motion, so it may also stretch others.", "Polar modes are given at their transverse frequencies, with only the Raman area that is scattered within about 15 cm⁻¹ of those. Their longitudinal and oblique waves scatter at other frequencies, and are left out of the lines, the total and the shares.", "The remaining notes are on the crystal's structure and ground state.", "The gap in r²SCAN is typically 20 to 30% too narrow, by our tests."], "caution": "Some of these results are doubtful; see the notes after them.", "structure": {"cell": {"a": 5.656, "b": 6.08, "c": 5.607}, "sites": [["Ca", "4a", 0, 0, 0], ["O", "4a", 0, 0, 0.468], ["O", "8b", 0.1319, 0.1465, 0.6217]], "relaxed_in": "r²SCAN", "starting_structure": "a calculated one from the Open Quantum Materials Database"}, "values": {"lines_allowed_by_symmetry": 21, "strongest_line_cm-1": 928, "strongest_line_percent_of_area": 28, "strongest_line_efficiency_1e-9_per_cm_per_sr": 160, "total_efficiency_1e-9_per_cm_per_sr": 580, "lines": [{"frequency_cm-1": 92, "symmetry": "B1", "area_percent_of_strongest": 9, "kinetic_energy_and_motion": "O 57%, Ca 43%"}, {"frequency_cm-1": 148, "symmetry": "B2", "area_percent_of_strongest": 31, "kinetic_energy_and_motion": "O 95%; turns O₃ groups"}, {"frequency_cm-1": 162, "symmetry": "A2", "area_percent_of_strongest": 1, "kinetic_energy_and_motion": "Ca 59%, O 41%"}, {"frequency_cm-1": 167, "symmetry": "B1", "area_percent_of_strongest": 31, "kinetic_energy_and_motion": "O 81%, Ca 19%; turns O₃ groups"}, {"frequency_cm-1": 175, "symmetry": "B2", "area_percent_of_strongest": 9, "kinetic_energy_and_motion": "O 72%, Ca 28%"}, {"frequency_cm-1": 180, "symmetry": "B1", "area_percent_of_strongest": 10, "kinetic_energy_and_motion": "O 65%, Ca 35%"}, {"frequency_cm-1": 237, "symmetry": "B2", "area_percent_of_strongest": "<1", "kinetic_energy_and_motion": "Ca 80%, O 20%"}, {"frequency_cm-1": 256, "symmetry": "A1", "area_percent_of_strongest": "<1", "kinetic_energy_and_motion": "Ca 53%, O 47%"}, {"frequency_cm-1": 259, "symmetry": "A2", "area_percent_of_strongest": 2, "kinetic_energy_and_motion": "O 68%, Ca 32%; shifts O₃ groups"}, {"frequency_cm-1": 291, "symmetry": "B2", "area_percent_of_strongest": 2, "kinetic_energy_and_motion": "O 85%, Ca 15%; turns O₃ groups"}, {"frequency_cm-1": 315, "symmetry": "B1", "area_percent_of_strongest": 6, "kinetic_energy_and_motion": "O 66%, Ca 34%"}, {"frequency_cm-1": 320, "symmetry": "A1", "area_percent_of_strongest": 33, "kinetic_energy_and_motion": "O 100%; turns O₃ groups"}, {"frequency_cm-1": 359, "symmetry": "A2", "area_percent_of_strongest": 3, "kinetic_energy_and_motion": "O 92%; turns O₃ groups"}, {"frequency_cm-1": 364, "symmetry": "B2", "area_percent_of_strongest": "<1", "kinetic_energy_and_motion": "O 75%, Ca 25%"}, {"frequency_cm-1": 364, "symmetry": "B1", "area_percent_of_strongest": "<1", "kinetic_energy_and_motion": "O 77%, Ca 23%"}, {"frequency_cm-1": 557, "symmetry": "A2", "area_percent_of_strongest": 26, "kinetic_energy_and_motion": "O 100%; bends O₃ groups"}, {"frequency_cm-1": 574, "symmetry": "A1", "area_percent_of_strongest": 19, "kinetic_energy_and_motion": "O 99%; bends O₃ groups"}, {"frequency_cm-1": 769, "symmetry": "B2", "area_percent_of_strongest": 23, "kinetic_energy_and_motion": "O 100%; stretches O–O antisymmetrically"}, {"frequency_cm-1": 772, "symmetry": "B1", "area_percent_of_strongest": 17, "kinetic_energy_and_motion": "O 100%; stretches O–O antisymmetrically"}, {"frequency_cm-1": 916, "symmetry": "A2", "area_percent_of_strongest": 31, "kinetic_energy_and_motion": "O 100%; stretches O–O symmetrically"}, {"frequency_cm-1": 928, "symmetry": "A1", "area_percent_of_strongest": 100, "kinetic_energy_and_motion": "O 100%; stretches O–O symmetrically"}], "optical_modes_by_where_symmetry_allows_them": {"Raman": "5A2", "Raman and infrared": "4A1 + 6B1 + 6B2"}, "mean_electronic_permittivity": 3.01}, "ground_state": {"method": "r²SCAN", "program": "dft", "energy_above_hull_meV_per_atom": 89, "magnetic_order": "none"}, "notes_on_the_results": {"notes": ["In the vibration at 928 cm⁻¹, with the largest move of an atom taken as 0.1 Å, the first-order changes of length include +0.12 Å for O–O (1.45 Å long) and −0.10 to +0.01 Å for Ca–O (2.36 to 2.83 Å long, and changing most at 2.62).", "For the three strongest lines, the sites with at least 15% of the kinetic energy are: O1 (56%) and O2 (44%) in the A1 line at 928 cm⁻¹; O2 (100%) in the A1 line at 320 cm⁻¹; O1 (69%) and O2 (26%) in the B2 line at 148 cm⁻¹. An element's sites are numbered in the structure's order.", "With a least direct gap of only 3.01 eV in r²SCAN, the Raman strengths are rough, and in our test a gap of 1.2 eV gave ZnO the wrong strongest line. They grow fast as a gap narrows, so any error in the gap shows in them, and a laser of 2.33 eV that is near the real gap, or above it, gives other strengths, by resonance.", "A separate calculation of its harmonic spectrum, by frozen waves, found no imaginary mode at its own wavevectors."]}, "run_times": {"this_property": ["r²SCAN DFPT Γ-point phonons, permittivity and Born charges with their ground state (8 atoms, 96 k-points, further k-points of its own for the field's response): 15 s on 16 vCPUs (AMD EPYC).", "r²SCAN DFPT Raman tensors and χ⁽²⁾ with their ground state (8 atoms, 48 k-points, 100-point k-mesh for the density and further k-points of its own for the field's response): 26 s on 16 vCPUs (Intel Xeon).", "Together these used 11 vCPU-minutes."]}}